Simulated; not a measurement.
{"formula": "W8Fe", "space_group": "I4/mmm", "property": "plasma frequency and Fermi velocity", "method": {"name": "r²SCAN", "program": "The DFT code and BoltzTraP2 26.3.1", "known_error": "In our tests on 28 metals, its plasma frequencies missed the measured ones by 13% in the median and were mostly too high, most of all in the magnets Fe and FeSn, at 1.7 and 2.6 times the measured."}, "notes": ["BoltzTraP2 interpolated the bands from 524 irreducible k-points. The sums over the Fermi surface are at 300 K, without spin–orbit coupling. The plasma frequency is Drude's, unscreened. All electrons are taken to have one mean free path λ, which isn't calculated. Correlations that make electrons heavier are left out.", "These are the figures of the magnetic order that is given, and can change much with that order.", "The remaining notes are on the crystal's structure and ground state.", "r²SCAN puts the magnetic metals Cr, Fe and Co too low in energy beside many of their compounds, so one that has been made can seem unstable, most of all where that element is among its competing phases.", "r²SCAN can give a metal moments that are too large, or that the real one lacks, and can choose the wrong order."], "values": {"plasma_frequency_eV": 3.58, "rms_fermi_velocity_1e5_m_per_s": 5.0, "resistivity_times_mean_free_path_1e-16_ohm_m2": 20.8, "lowest_plasma_frequency_eV": 3.52, "highest_plasma_frequency_eV": 3.69, "resistivity_times_mean_free_path_along_best_axis_1e-16_ohm_m2": 19.1, "resistivity_times_mean_free_path_along_worst_axis_1e-16_ohm_m2": 21.8}, "structure": {"cell": {"a": 9.413, "c": 3.154}, "sites": [["W", "8h", 0.3353, 0.3353, 0], ["W", "8i", 0.3308, 0, 0], ["Fe", "2a", 0, 0, 0]], "relaxed_in": "r²SCAN", "starting_structure": "a calculated one from the Alexandria database"}, "ground_state": {"method": "r²SCAN", "program": "dft", "energy_above_hull_meV_per_atom": 92, "magnetic_order": "antiferromagnetic"}, "notes_on_the_results": {"notes": ["The plasma frequency is 3.52 eV in the ab plane and 3.69 along c, with a root mean square of 3.58. On their own k-mesh, these sums have 0.30 states per eV and atom at the Fermi level.", "The resistivity times λ is 21.8 × 10⁻¹⁶ Ω m² in the ab plane and 19.1 along c, with a harmonic mean of 20.8."]}, "run_times": {"this_property": ["r²SCAN single point with band energies, 8 runs (18 atoms, 324 k-points, spin-polarised): from 41 s (bands at 90 k-points) to 3.5 min (bands at 320 k-points) on 16 vCPUs, summing to 15 min.", "BoltzTraP2, band interpolation and Boltzmann transport, 4 runs (18 atoms): from 8 s (24 bands, 42 irreducible k-points) to 13 s (26 bands, 524 irreducible k-points) on 4 vCPUs (AMD EPYC), summing to 38 s.", "Together these used 4.0 vCPU-hours."]}}